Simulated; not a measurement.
{"formula": "Ni2GaSbO6", "space_group": "R3", "property": "surface energy and band edges", "of": {"face": "(1 1 -2 0)", "terminations": ["O, with O at 0.18 Å and O at 0.31 Å beneath it as cut", "O, with O at 0.17 Å, O at 0.31 Å and Ni2GaSb at 1.01 Å beneath it as cut"]}, "method": {"name": "r²SCAN+U (U = 2.4 eV on Ni) on a slab, with HSE06 for the band edges that are marked so", "program": "dft", "known_error": "Magnets with a gap are untested, and on ten faces of other crystals ionisation energies were on average 0.8 eV too low in r²SCAN and 0.4 eV off in HSE06, and up to 1.7 and 1.1 too low. No slab in those tests had a U."}, "notes": ["The slab was started in the crystal's magnetic order, and no other was tried at the face.", "The band edges are the crystal's own, and leave out the face's states in the gap, which either side may hold.", "The moments are sizes, for each element's outermost atoms, however deep those lie. Each is within a sphere whose radius is about 0.4 of its atom's shortest bond, so a change in that bond at the face changes the value by that alone.", "The slab's two sides differ, so its energy and stress are their means, and any pair of numbers is in the order of the terminations.", "With a U, the d or f electrons at a face may have several states, and no other was sought.", "The slab is bare and stoichiometric. A learned potential (PET-OMat) chose its cut and starting positions, from which r²SCAN+U relaxed it, with its middle held. A reconstruction may have been missed.", "The values leave out spin–orbit coupling.", "The remaining notes are on the crystal's structure and ground state.", "In our tests on oxides of divalent Mn or Ni, the gap in r²SCAN with a U was mostly too narrow, by up to 1.8 eV.", "r²SCAN+U can choose the wrong magnetic order, or give one to a crystal that really has none."], "structure": {"cell": {"a": 5.109, "c": 13.673}, "sites": [["Ni", "3a", 0, 0, 0], ["Ni", "3a", 0, 0, 0.4968], ["Ga", "3a", 0, 0, 0.2068], ["Sb", "3a", 0, 0, 0.7008], ["O", "9b", 0.0399, 0.6829, 0.2695], ["O", "9b", 0.0403, 0.3559, 0.7695]], "relaxed_in": "r²SCAN+U (U = 2.4 eV on Ni)", "starting_structure": "a calculated one from the Alexandria database", "slab": {"atoms": 60, "thickness_A": 15.3, "surface_cell": {"a": 5.43, "b": 7.46, "gamma": 85.2}}}, "values": {"mean_surface_energy_J_per_m2": 1.8, "ionisation_energy_eV": [7.88, 7.75], "electron_affinity_eV": [5.67, 5.54], "ionisation_energy_hse06_eV": [8.53, 8.41], "electron_affinity_hse06_eV": [5.39, 5.26], "filled_surface_states_above_valence_top_eV": 1.12, "empty_surface_states_below_conduction_bottom_eV": 0.31, "mean_tensile_surface_stress_averaged_over_directions_N_per_m": 1.2, "outer_atoms_move_out_from_slab_middle_A": [{"O": 0.01}, {"O": -0.01}], "moment_within_spheres_of_topmost_atoms_μB": [{"Ni": 1.64}, {"Ni": 1.65}], "their_moment_within_spheres_in_the_crystal_μB": [{"Ni": 1.68}, {"Ni": 1.68}]}, "ground_state": {"method": "r²SCAN+U", "program": "dft", "energy_above_hull_meV_per_atom": 34, "magnetic_order": "ferrimagnetic"}, "notes_on_the_results": {"notes": ["The cut breaks 9.9 Ni–O (2.03 to 2.12 Å), 5.0 Ga–O (1.93 to 2.10 Å) and 5.0 Sb–O (1.96 to 2.04 Å) bonds per nm², for the two new faces together.", "The remaining notes are on the crystal's structure and ground state.", "Its opposed Ni moments are equal, as in an antiferromagnet, and it counts as ferrimagnetic only because no symmetry relates their sites."]}, "run_times": {"this_property": ["The learned potential PET-OMat, first guess at the structure, which DFT may not use (10 atoms): 12 s on 4 vCPUs (Intel Xeon).", "The learned potential PET-OMat, screening and relaxations of candidate slabs, 6 runs (at most 96 atoms): from 50 s (1 face) to 3.0 min (14 faces) on 16 vCPUs, summing to 9.5 min.", "r²SCAN+U single point, 22 runs (spin-polarised): from 14 s (10 atoms, 336 k-points) to 12 min (90 atoms, 55 k-points, cell with vacuum) on 16 vCPUs, summing to 71 min.", "r²SCAN+U single point, 6 runs (10 atoms, spin-polarised): from 20 s (108 k-points) to 40 s (132 k-points) on 4 vCPUs (Intel Xeon), summing to 3.0 min.", "r²SCAN+U relaxation in a fixed cell, 2 runs (spin-polarised, cell with vacuum, 5 steps): 1.8 min (60 atoms, 15 k-points) and 1.9 min (40 atoms, 9 k-points) on 16 vCPUs.", "r²SCAN+U single point with band energies (60 atoms, 24 k-points, bands at 29 k-points, spin-polarised, cell with vacuum): 3.2 min on 16 vCPUs (AMD EPYC).", "r²SCAN+U single point with band energies (10 atoms, 4×4×4 k-mesh, bands at 1 k-point, spin-polarised): 12 s on 4 vCPUs (Intel Xeon).", "HSE06 single point with band energies (10 atoms, 4×4×4 k-mesh, bands at 1 k-point, spin-polarised): 34 s on 16 vCPUs (AMD EPYC).", "HSE06 single point (40 atoms, 9 k-points, spin-polarised, cell with vacuum): 3.9 min on 16 vCPUs (AMD EPYC).", "Together these used 25 vCPU-hours.", "These runs were for 7 cuts of its faces together."]}}